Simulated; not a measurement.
{"step": "SiH2F* → SiH2* + F*", "face": "Mo(321)", "about": "Part of a network of reactions for the thermal atomic layer deposition of Mo on itself. The slab was cut from the crystal at rev-vdW-DF2's lattice (a = 3.149 Å), and is 8.2 Å thick, with its lowest 45% of atoms held. It has narrow (110) terraces, between close-packed steps. In rev-vdW-DF2's tests of this slab with Cl, CO and an adatom, a finer k-mesh than the energies' moved an energy of adsorption by up to 0.02 eV (0.9%), a wider cell (where the site was the same) by 0.010 eV (0.5%), and more held layers by 0.007 eV (0.4%), where the percentages are of those energies' mean size.", "method": "Plane-wave PAW DFT in our DFT code. rev-vdW-DF2 made the structures and vibrations, from starts that learned potentials proposed, and r²SCAN+rVV10, optB88-vdW and RPBE are single points on those structures. optB88-vdW is close kin to rev-vdW-DF2, so their agreement shows little, and RPBE has no dispersion, so it binds large fragments too weakly. A star marks what is adsorbed. Each fragment is alone in its cell on a clean face, where a film that grows is crowded and rough. Energies are electronic, with no zero-point energy unless they say so. The slab is Mo66, with its lowest 30 atoms held, in a cell of 1.11 nm² by 22.5 Å, with a dipole correction. Its k-mesh is 2×2 shifted for structures and 3×3 for energies, which are extrapolated from a Gaussian smearing of 0.2 eV. Each energy had a search for lower electronic states. rev-vdW-DF2's also tested for a magnet, and the other methods have spin only where it found one. Wavenumbers are with the slab held still, so by the reduced mass the stretch of a bond to one of its atoms is too low, by up to about half where that atom is much the lighter. Reactants and products are each at their lowest found, and apart, from runs that aren't among those timed here. Atoms count as bonded within 1.22 times the sum of their covalent radii plus 0.1 Å, and hollows of different stacking aren't told apart.", "search": "The learned potential PET-MAD began 18 scans and 40 guesses with the bonds half made, and refined the lowest, which it also tried at 24 other places. Another learned potential climbed from 32 copies of the lowest tops. DFT tried 4 of the lowest paths, and a lower one may exist. Moves between sites and conformers are taken to be faster than the step. One calculator jumped between all these structures, which is the likely cause of any warning on its trajectory's energy.", "known_errors": ["Against 15 barriers of small molecules on Ru, Rh, Ir and NiAl, derived from measurements (three are those of functionals that match molecular beams, one of them RPBE), the mean absolute error was 0.41 eV (46% of the mean size) in rev-vdW-DF2, 0.50 (55%) in r²SCAN+rVV10, 0.35 (39%) in optB88-vdW and 0.16 (18%) in RPBE. On average rev-vdW-DF2 put the 7 from the gas 0.56 eV (77%) too low, the 5 splittings on the surface 0.29 eV (31%) too low and the 3 recombinations 0.28 eV (22%) too high. In rev-vdW-DF2, 29 differences between them of over 0.2 eV (0.87 on average) were 58% off, and 86% had the right sign. So rev-vdW-DF2 missed our pass mark (0.2 eV and 25%, with differences under 50% off and 85% right in sign). RPBE met it. Trends between faces are barely tested. No measured case had a halogen, a precursor or a large ligand, or was on Mo or a silicide.", "A random 162 steps were searched again on PET-MAD alone, about three times as hard and from another seed. In rev-vdW-DF2 its top was over 0.1 eV lower (about 14% of a typical barrier) in 24, and that much higher in 11. Only 10 of the lower ones were converged saddles that lead to the products, and those were at most 0.5 eV lower.", "As a test of the program alone, VASP made r²SCAN+rVV10 single points on the same structures for 1099 steps of smaller fragments without spin. Its barriers differed from our DFT code's by a mean 0.004 eV (0.6% of their mean size), and by at most 0.03."], "outcome": "The top is a saddle that was converged on DFT's forces, with a negative curvature along its mode. DFT relaxations from its two sides gave the structures before and after it. Those could stop at 0.05 eV/Å, so either may be a shelf and no true minimum.", "top_above_the_reactants_eV": {"rev-vdW-DF2": 0.67, "r²SCAN+rVV10": 0.77, "optB88-vdW": 0.63, "RPBE": 0.71, "range": "0.14 eV, 20% of their mean size (0.14 eV without RPBE)"}, "reaction_energy_eV": {"rev-vdW-DF2": -0.35, "r²SCAN+rVV10": -0.42, "optB88-vdW": -0.37, "RPBE": -0.35, "range": "0.07 eV, 19% of their mean size (0.07 eV without RPBE)", "signs": "agree"}, "rates": {"about": "By transition-state theory, at kT/h over the highest in free energy of the top and the two sides, with no tunnelling, diffusion or count of equivalent paths. Where two fragments meet, a constant is per site, and is to be multiplied by both coverages. The adsorbate's atoms vibrate harmonically on a rigid slab, with imaginary modes and those under 50 cm⁻¹ raised to that, which understates the entropy of what is loosely bound.", "°C": [200, 300, 400], "forward": {"rev-vdW-DF2_zero_point_change_to_the_top_eV": -0.02, "rev-vdW-DF2_prefactor_over_the_top_at_300_°C_per_s": "1.0e+13", "log10_rate_constant_per_s": {"rev-vdW-DF2": [6.1, 7.3, 8.2], "r²SCAN+rVV10": [5.0, 6.5, 7.5], "optB88-vdW": [6.5, 7.7, 8.5], "RPBE": [5.6, 7.0, 7.9], "range": [1.5, 1.2, 1.0], "range_without_RPBE": [1.5, 1.2, 1.0]}}, "backward": {"rev-vdW-DF2_zero_point_change_to_the_top_eV": 0.01, "rev-vdW-DF2_prefactor_over_the_top_at_300_°C_per_s": "6.5e+12", "log10_rate_constant_per_s": {"rev-vdW-DF2": [1.8, 3.8, 5.1], "r²SCAN+rVV10": [0.0, 2.2, 3.8], "optB88-vdW": [2.0, 3.9, 5.2], "RPBE": [1.4, 3.4, 4.8], "range": [2.0, 1.7, 1.4], "range_without_RPBE": [2.0, 1.7, 1.4]}}}, "in_rev-vdW-DF2": {"apart": {"SiH2F*": "Si to 6 Mo; H to 1 Mo (×2)", "F*": "F to 2 Mo", "SiH2*": "Si to 6 Mo; H to 1 Mo"}, "along_the_path": {"before": {"eV_against_the_top_on_the_structures_mesh": -0.17, "parting_F1–Si2_Å": 1.76, "bonded": "F to 1 Mo; Si to 5 Mo; H to 1 Mo"}, "top": {"eV_against_the_top_on_the_structures_mesh": 0.0, "parting_F1–Si2_Å": 2.25, "bonded": "F to 1 Mo; Si to 5 Mo; H to 1 Mo"}, "after": {"eV_against_the_top_on_the_structures_mesh": -0.87, "parting_F1–Si2_Å": 3.53, "bonded": "F to 2 Mo; Si to 6 Mo; H to 1 Mo"}}, "at_the_top": {"bonds_to_the_slab_Å": {"F1–Mo(s)": [2.02], "Si2–Mo(s)": [2.49, 2.57, 2.85, 2.97, 3.17], "H3–Mo(s)": [1.88]}, "own_bonds_Å": {"F1–Si2": 2.25, "Si2–H3": 1.67, "Si2–H4": 1.5}, "bader_charge_e": -0.89, "bader_charges_e": {"F1": -0.73, "Si2": 1.01, "H3": -0.56, "H4": -0.61}, "work_function_eV": {"clean": 4.45, "with_it": 4.66}, "d_band_centre_of_the_bonded_atoms_when_clean_eV": -0.19, "largest_move_of_a_slab_atom_Å": 0.15, "wavenumbers_cm-1": "184i 72 121 202 296 377 432 581 663 1202 1399 2112", "structure_Å": "F1 0.00 0.00 1.89; Si2 0.35 1.96 0.84; H3 1.99 1.84 1.11; H4 -0.05 2.43 2.20; Mo(s) -0.48 -0.80 0.10; Mo(s) -0.56 1.90 -1.48; Mo(s) 0.41 4.34 -0.72; Mo(s) 2.40 2.40 -0.64; Mo(s) -2.59 1.12 -0.02"}}, "run_times": ["a search for a fragment's poses with the learned potential PET-MAD (70 atoms): 397 s on 16 vCPUs (Intel Xeon).", "a search for a step's saddles with the learned potential PET-MAD (70 atoms): 781 s on 16 vCPUs (Intel Xeon).", "rev-vdW-DF2 search for a saddle and its ends in our DFT code, with the learned potential PET-MAD choosing the steps, 2 runs (70 atoms): 610 to 621 s each on 16 vCPUs (AMD EPYC).", "rev-vdW-DF2 relaxation of a slab in our DFT code (66 atoms): 29 s on 16 vCPUs (AMD EPYC).", "rev-vdW-DF2 single point on a slab in our DFT code, with a search for lower electronic states, 3 runs (66 to 70 atoms): 15 to 305 s each on 16 vCPUs (AMD EPYC).", "r²SCAN+rVV10 single point on a slab in our DFT code, with a search for lower electronic states, 2 runs (66 to 70 atoms): 109 to 287 s each on 16 vCPUs (AMD EPYC, Intel Xeon).", "optB88-vdW single point on a slab in our DFT code, with a search for lower electronic states, 2 runs (66 to 70 atoms): 31 to 54 s each on 16 vCPUs (AMD EPYC).", "RPBE single point on a slab in our DFT code, with a search for lower electronic states, 2 runs (66 to 70 atoms): 29 to 60 s each on 16 vCPUs (AMD EPYC, Intel Xeon).", "searches for saddles and their ends with a learned potential, and not DFT (70 atoms): 20 s on one shared H100.", "rev-vdW-DF2 force constants of an adsorbate by finite differences in our DFT code (70 atoms): 377 s on 16 vCPUs (AMD EPYC)."]}